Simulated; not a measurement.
{"molecule": "AlEt2Cl", "what": "The cross section and rate for the ionisation of chlorodiethylaluminium by electrons, with its polarisability, in the gas", "formula": "C4H10AlCl", "ligands": {"Et": "ethyl"}, "about": "Each species is calculated as one molecule in vacuum, in its lowest form found. Molecules are chosen to fill series, and some have never been made.", "series": ["The ions of MEt2Cl, in the gas", "The ions of AlClX2, in the gas", "The ions of AlEt2X, in the gas", "The ions of AlEtₙCl, in the gas", "The ions of AlEt₃₋ₙClₙ, in the gas"], "method": {"structure": "The lowest form found of the neutral, a singlet, from starts that the learned potential OrbMol-v2 proposed. It was relaxed in ωB97X-D3(BJ), in PySCF.", "cross_section": "The binary-encounter-Bethe (BEB) model of Kim and Rudd (Phys. Rev. A 50, 3954), a formula with no fitted constant, on the binding and kinetic energies of Hartree–Fock orbitals from PySCF 2.15.1. Those are in def2-TZVP. The level with the largest share (98%) of the orbital that ωB97X-D3(BJ)'s ion lacks is moved to ωB97M-V's vertical ionisation energy, as is any that lies above that, and the others keep Hartree–Fock's energies, which are often too deep. The rates depend strongly on those levels, so they're rougher than the peak. It's the total over all the ions that a collision gives, but leaves out excitation followed by autoionisation. Orbitals of like energies are listed together. Atoms beyond Ne have that basis uncontracted, and SBKJC core potentials, after Huo and Kim (Chem. Phys. Lett. 319, 576). Ionisation from those cores is left out.", "on_G₀W₀'s_levels": "The same sum, on ωB97X-D3(BJ)'s orbitals in that basis, with their binding energies from PySCF's G₀W₀ (density-fitted, by analytic continuation), and with no level moved. Each estimates a band of the photoelectron spectrum, without spin–orbit coupling, though beyond about 20 eV a real band often breaks up into satellites. Levels that DFT puts deeper than 40 eV only keep DFT's energies, and are marked so. A level's make-up is Löwdin's, in the free atoms' orbitals.", "dipole_and_polarisability": "ωB97M-V without its VV10 term, in PySCF, with all electrons in x2c-TZVPPall and diffuse functions. The polarisability is the electronic part alone, from the dipole in small static fields."}, "checks_against_measurements": ["On 13 measured peak cross sections of main-group molecules (etchants, CO2 and halides of Si, Ga, Ge and Sn), BEB on Hartree–Fock's levels is off by a mean of 1.54 Å² (20.6%), and it misses the limits that were set beforehand (20% in values, 50% in their differences, and 85% of those with the right sign). Its mean signed error is -9.8%, and its largest is 3.71 Å². Its differences between related molecules are 38% off, and 10 of the 11 that are clearly not zero have the right sign. On those 13, BEB on G₀W₀'s levels is off by 22.7%, and misses the limits too. On 7 more (alcohols, oxides of nitrogen and C2H2), which are too few to judge, the two are off by 12.5% and 20.6%, or 16.1% and 19.5% with a rough value for SiMe4.", "The rates, and the cross sections away from the peak, aren't checked.", "On 240 measured photoelectron bands up to 20 eV, of 50 small closed-shell molecules with no metal (matched in order), G₀W₀ is off by a mean of 0.24 eV (1.6%) and at most 1.0 eV, which passes the limit of 3% that was set beforehand. On 58 measured first bands of closed shells, many with heavy atoms, G₀W₀ is off by a mean of 0.15 eV (1.3%) and at most 0.5 eV, which passes the limit of 3% that was set beforehand. Radicals' aren't checked.", "On 16 measured polarisabilities (of hydrides, halides, three metallocenes and OsO4), ωB97M-V is off by a mean of 0.31 Å³ (3.6%), which passes the limit of 6% that was set beforehand, as do its trends. It had no case like this one, so this counts as unchecked."], "vertical_ionisation_energy_eV": {"ωB97M-V": 9.44, "PBE0-D3(BJ)": 9.11, "r²SCAN-D4": 8.89, "B2GP-PLYP-D3(BJ)": 9.38, "CCSD(T)": 9.57}, "Hartree–Fock_orbitals_[binding_eV,kinetic_eV,electrons]": [[10.3, 29.6, 2, "moved to the ionisation energy"], [11.7, 25.8, 2], [12.4, 22.5, 4], [13.2, 27.3, 4], [13.7, 31.9, 2], [14.0, 29.4, 2], [14.3, 24.7, 2], [15.6, 24.1, 2], [16.1, 22.3, 4], [16.1, 23.8, 2], [22.5, 32.6, 4], [27.4, 33.8, 4], [28.9, 14.4, 2], [305.1, 435.9, 8]], "BEB_cross_section_Å²": {"10 eV": 0.0883, "12 eV": 0.443, "15 eV": 2.14, "20 eV": 6.26, "30 eV": 12.0, "50 eV": 16.5, "70 eV": 17.2, "100 eV": 16.5, "200 eV": 12.8, "500 eV": 7.36, "1000 eV": 4.42}, "its_peak": {"eV": 70, "Å²": 17.2}, "BEB_rate_coefficient_for_Maxwellian_electrons_m³_per_s": {"kT = 2 eV": {"value": 3.5e-16, "with_the_methods'_highest_and_lowest_ionisation_energies": [3.3e-16, 4.2e-16]}, "kT = 3 eV": {"value": 3.1e-15, "with_the_methods'_highest_and_lowest_ionisation_energies": [3e-15, 3.4e-15]}, "kT = 5 eV": {"value": 2.2e-14, "with_the_methods'_highest_and_lowest_ionisation_energies": [2.1e-14, 2.3e-14]}, "kT = 10 eV": {"value": 1.2e-13, "with_the_methods'_highest_and_lowest_ionisation_energies": [1.2e-13, 1.2e-13]}}, "on_G₀W₀'s_levels": {"G₀W₀_levels_[binding_eV,kinetic_eV,electrons,make-up]": [[9.8, 30.4, 2, "69% C 2p"], [11.1, 26.2, 2, "50% C 2p, 21% Cl 3p"], [11.8, 22.7, 4, "90% Cl 3p"], [12.6, 27.9, 4, "52% C 2p, 46% H 1s"], [12.9, 32.5, 2, "76% C 2p, 20% H 1s"], [13.3, 28.8, 2, "60% C 2p"], [13.5, 26.5, 2, "43% C 2p, 34% Cl 3p"], [14.7, 24.4, 2, "65% C 2p, 26% H 1s"], [15.1, 20.9, 2, "54% C 2p"], [15.2, 23.9, 4, "64% C 2p, 30% H 1s"], [20.2, 33.5, 4, "38% C 2s, 36% H 1s"], [23.9, 34.6, 4, "59% C 2s, 28% H 1s"], [24.5, 14.5, 2, "83% Cl 3s"], [279.2, 435.5, 8, "99% C 1s", "DFT's"]], "BEB_cross_section_Å²": {"10 eV": 0.0326, "12 eV": 0.474, "15 eV": 2.66, "20 eV": 7.3, "30 eV": 13.6, "50 eV": 18.2, "70 eV": 18.9, "100 eV": 18.0, "200 eV": 13.9, "500 eV": 7.92, "1000 eV": 4.74}, "its_peak": {"eV": 68, "Å²": 18.9}, "BEB_rate_coefficient_for_Maxwellian_electrons_m³_per_s": {"kT = 2 eV": 4e-16, "kT = 3 eV": 3.6e-15, "kT = 5 eV": 2.5e-14, "kT = 10 eV": 1.3e-13}, "agreement": "Its first level, at 9.77 eV, is 3% above ωB97M-V's vertical ionisation energy. Its peak is 10% above that on Hartree–Fock's levels, and its rate at kT = 3 eV is 18% above theirs."}, "in_ωB97M-V": {"dipole_moment_D": 2.09, "mean_polarisability_Å³": 13.4}, "atoms_in_ωB97X-D3(BJ)_Å": "Al 0.000 0.000 0.000; C -1.223 -0.572 2.632; C -1.019 -1.128 1.215; H -0.261 -0.389 3.136; H -1.806 -1.258 3.270; H -1.753 0.393 2.614; H -1.995 -1.339 0.738; H -0.518 -2.114 1.256; C 1.218 0.633 -2.620; C 0.412 -0.426 -1.854; H 0.688 1.598 -2.652; H 2.189 0.828 -2.139; H 1.419 0.332 -3.662; H 0.943 -1.397 -1.863; H -0.544 -0.634 -2.371; Cl 0.712 1.842 0.752", "run_times": ["ωB97X-D3(BJ) relaxations of a neutral species, with its vibrations, and its single points in four functionals and with spin–orbit coupling, and its ions at that structure, its Hartree–Fock orbitals and its dipole in small fields, in PySCF (16 atoms): 434 s on 8 vCPUs (AMD EPYC).", "ωB97X-D3(BJ) single points of a neutral and its cation, with the neutral's Hartree–Fock orbitals and G0W0 levels, in PySCF (16 atoms): 125 s on 4 vCPUs (Intel Xeon)."]}